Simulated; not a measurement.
{"formula": "Sr2CeI6", "space_group": "C2/m", "property": "magnetic ground state among collinear orders", "method": {"name": "r²SCAN+rVV10", "program": "dft", "known_error": "On compounds of Ce, Yb and the actinides in our tests, it told rightly whether a magnet has a net moment or is an antiferromagnet in 29 of 41, and gave moments to 30 of 43 that have no magnetic order. Its competing phases and elements may have used any of our builds. Put on one zero, their energies agreed within 0.13 meV per atom in nine of ten, but about one magnetic run in fifty ended in another state."}, "notes": ["The moments are spins alone, and a site's is that within a sphere whose radius is about 0.4 of its atom's shortest bond.", "The values with spin–orbit coupling rest on a further run, with no atom moved and the spins started along c. All the others leave it out. A small change in Ce's spin doesn't show that the coupling matters little.", "The polarisation is averaged over about 0.1 eV.", "r²SCAN leaves the 4f electron of trivalent Ce at the Fermi level, which can make an insulator a metal. A partly filled 4f shell has several states in r²SCAN, and a calculation can end in one that is up to 0.1 eV per atom above the lowest.", "Without a U, r²SCAN+rVV10 can turn an insulating oxide or halide with moments into a metal.", "r²SCAN+rVV10 can give a metal moments that are too large, or that the real one lacks, and can choose the wrong order.", "The moment on Ce is the spin alone, without the orbital moment, which opposes the spin and is usually larger."], "caution": "Some of these results are doubtful; see the notes after them.", "values": {"magnetic_order": "ferromagnetic", "kind_of_order_is_decided_in_this_method": false, "net_moment_μB_per_formula_unit": 2.0, "magnetisation_T": 0.059, "site_moments_μB": {"Ce": 1.57}, "spin_polarisation_at_fermi_level_percent": 100, "whole_band_gap_of_the_insulating_spin_eV": 3.83, "with_spin_orbit": {"sizes_of_spin_moments_μB": {"Ce": 1.55}, "net_spin_moment_μB_per_formula_unit": 1.99}, "without_it_on_the_same_k_points": {"sizes_of_spin_moments_μB": {"Ce": 1.57}, "net_spin_moment_μB_per_formula_unit": 2.0}, "list_of_orders": [{"order": "parallel spins", "energy_meV_per_magnetic_atom": 0}, {"order": "spins opposed in none of the Ce–Ce pairs at 4.57 Å, all at 8.54 Å and all at 10.71 Å", "energy_meV_per_magnetic_atom": 3.8}, {"order": "spins opposed in none of the Ce–Ce pairs at 4.57 Å, all at 8.54 Å and none at 10.71 Å", "energy_meV_per_magnetic_atom": 4.5}, {"order": "spins opposed in none of the Ce–Ce pairs at 4.57 Å, none at 8.54 Å and all at 10.71 Å", "energy_meV_per_magnetic_atom": 5.5}, {"order": "spins opposed in all of the Ce–Ce pairs at 4.57 Å, half at 8.54 Å and all at 10.71 Å", "energy_meV_per_magnetic_atom": 99}]}, "structure": {"cell": {"a": 16.454, "b": 4.568, "c": 10.711, "beta": 100.19}, "sites": [["Sr", "4i", 0.333, 0, 0.6692], ["Ce", "2a", 0, 0, 0], ["I", "4i", 0.0229, 0, 0.309], ["I", "4i", 0.3104, 0, 0.3583], ["I", "4i", 0.3561, 0, 0.9789]], "relaxed_in": "r²SCAN+rVV10", "starting_structure": "a calculated one from the Alexandria database"}, "ground_state": {"method": "r²SCAN+rVV10", "program": "dft", "energy_above_hull_meV_per_atom": 60}, "notes_on_the_results": {"notes": ["By their coarse meshes of k-points, the list's energies can be several meV off.", "The magnetic order is undecided, since the lowest states are too close to rank with confidence. One of them has opposed spins and no net moment, and the values are for another.", "This is the lowest state found from 12 collinear starts. The list's distances and energies, per Ce, are from rougher runs with fewer k-points, on the structure relaxed from parallel spins. With the full k-points, and relaxed only where that promised a gain, the best other state lies 2.1 meV per Ce higher. The list leaves out further states, from +68 up.", "It is a half-metal, with its gap in the minority spin."]}}